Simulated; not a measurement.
{"formula": "Mg5ZrZn6", "space_group": "Cmmm", "property": "optical response and colour of a metal", "method": {"name": "r²SCAN", "program": "dft", "known_error": "In our tests on 21 metals, its reflectance near 633 nm missed the measured one by 4 percentage points in the median, but by 19 to 28 in copper, TiN and AuAl₂, and in an earlier test by 38 in VN."}, "notes": ["The spectrum is that of independent particles, without local fields or spin–orbit coupling. The free electrons' damping isn't calculated, but taken as 0.1 eV. The transitions between bands are smeared by 0.1 eV, and their lifetimes, which would smooth peaks and dips, are left out.", "A reflectance is a flat surface's at normal incidence, and the colour is that of its mirror reflection in daylight. They and ε are means over polarisations. The film is free-standing and has that mean ε, and the sunlight is AM1.5G. The sphere is far smaller than the wavelength, and a value for a range is a mean over photon energy.", "The lowest plasmon is taken as the first energy at which ε₁ rises through zero with an ε₂ under 2, or under 5 if that zero is sharp. The strongest peak of energy loss can lie far higher. Over 8 eV ε₁ often grazes zero, so the plasmon can be many eV wide, and another zero could have counted. Its energy hasn't been tested against measurement."], "structure": {"cell": {"a": 4.509, "b": 13.792, "c": 6.74}, "sites": [["Mg", "2a", 0, 0, 0], ["Mg", "4i", 0, 0.3295, 0], ["Mg", "4j", 0, 0.3354, 0.5], ["Zr", "2d", 0, 0, 0.5], ["Zn", "4l", 0, 0.5, 0.2381], ["Zn", "8n", 0, 0.1668, 0.2533]], "relaxed_in": "r²SCAN", "starting_structure": "a calculated one from the Alexandria database"}, "values": {"unscreened_plasma_energy_of_free_electrons_eV": 4.56, "least_unscreened_plasma_energy_over_polarisations_eV": 4.27, "polarisation_of_plasmon_and_onset": "along a", "lowest_plasmon_eV": 12.7, "interband_onset_eV": null, "reflectance_percent": {"450 nm": 65, "550 nm": 66, "633 nm": 68, "650 nm": 68}, "permittivity_at_633_nm": {"ε1": -13, "ε2": 25}, "interband_ε2": {"0.5 eV": 115, "0.75 eV": 74, "1 eV": 48, "1.25 eV": 36, "1.5 eV": 37, "2 eV": 24, "3 eV": 15, "5 eV": 3.5}, "plasmonic_quality_−ε1/ε2_at_633_nm": 0.5, "colour_CIELAB": {"L*": 85, "a*": 0, "b*": 1, "C*": 1}, "sunlight_absorbed_by_an_opaque_piece_percent": 30, "daylight_through_a_10_nm_film_percent": 17, "width_of_hyperbolic_range_eV": 0.0, "absorption_of_a_small_sphere_in_water_um2_per_um3": {"400 to 700 nm": 12, "700 to 1350 nm": 3.5}, "mean_interband_ε2_from_800_to_2500_nm": 57}, "ground_state": {"method": "r²SCAN", "program": "dft", "energy_above_hull_meV_per_atom": 66, "magnetic_order": "none"}, "notes_on_the_results": {"notes": ["The free electrons' plasma energy is 4.56 eV (5.0 along a, 4.3 along b and 4.4 along c). The plasmon is given for light polarised along a, where the crystal conducts best. With the transitions between bands, the lowest plasmon lies at 12.70 eV, where that polarisation's ε₁ rises through zero and ε₂, with the free electrons' part, is 0.40.", "For light polarised along a, the ε₂ of the transitions between bands is already over 1 at 0.3 eV, the lowest energy that is looked at, so no onset is given. A clear window, in which it stays under 1 just above the plasmon, is looked for only where the plasmon lies under 5 eV.", "At 633 nm, depending on the polarisation, it reflects 63% along a, 67% along b and 73% along c, a contrast of 10 points.", "The absorption of a small sphere of it in water has no strong, clear peak between 0.5 and 5 eV, but rises to 77 μm² per μm³ by 5 eV. The sphere's plasmon needs ε₁ near −3.5 and a small ε₂.", "The remaining notes are on the crystal's structure and ground state.", "The crystal's relaxation began in space group P2/m with 12 atoms in the primitive cell, and ended within 0.03 Å of the higher symmetry of space group Cmmm."]}, "run_times": {"this_property": ["r²SCAN single point with independent-particle optics (12 atoms, 300 k-points, 75-point k-mesh for the optics, 136 bands, k·p interpolation between the k-points): 31 s on 16 vCPUs (AMD EPYC)."]}}